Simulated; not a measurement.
{"formula": "La2PdSn4", "space_group": "Amm2", "property": "Mössbauer parameters", "of": {"nucleus": "119Sn"}, "method": {"name": "r²SCAN", "program": "dft", "known_error": "In our tests its isomer shifts missed 27 measured ones by 0.12 mm/s on average, and its splittings were typically a quarter off, and too large for tin(II)."}, "notes": ["The parameters are for atoms at rest. Velocities are for the γ ray of 23.87 keV. The splitting has the sign of eQVzz, for the excited level's tabulated quadrupole moment Q of −132 mb (Stone, IAEA, INDC(NDS)-0833, 2021). A site's number counts its element's sites in the structure's order.", "The isomer shift is against CaSnO₃ or SnO₂, from the density at the nucleus by a straight line that is fitted to the measured shifts of 27 sites. How well it ranks similar crystals hasn't been tested.", "Spin–orbit coupling is left out, which can move the gradients at and beside Sn. In our tests it moved some heavy elements' by next to nothing, and Bi's in Bi₂Se₃ by over half.", "Where the asymmetry is near 1, the signs and Vzz's axis say little."], "structure": {"cell": {"a": 4.543, "b": 4.562, "c": 18.534}, "sites": [["La", "2a", 0, 0, 0], ["La", "2b", 0.5, 0, 0.2133], ["Pd", "2a", 0, 0, 0.7908], ["Sn", "2a", 0, 0, 0.3678], ["Sn", "2a", 0, 0, 0.6498], ["Sn", "2b", 0.5, 0, 0.5529], ["Sn", "2b", 0.5, 0, 0.8668]], "relaxed_in": "r²SCAN", "starting_structure": "a calculated one, made by putting other elements into a structure from the Materials Project or the Crystallography Open Database and relaxing it with the learned potential PET-OMat"}, "values": {"sites": {"Sn1": {"isomer_shift_mm_per_s": 2.04, "quadrupole_splitting_mm_per_s": 2.03, "Vzz_1e21_V_per_m2": -21.4, "asymmetry": 0.95, "Vzz_axis": "along c"}, "Sn2": {"isomer_shift_mm_per_s": 1.88, "quadrupole_splitting_mm_per_s": 0.69, "Vzz_1e21_V_per_m2": -7.94, "asymmetry": 0.5, "Vzz_axis": "along b"}, "Sn3": {"isomer_shift_mm_per_s": 2.22, "quadrupole_splitting_mm_per_s": 1.34, "Vzz_1e21_V_per_m2": -15.9, "asymmetry": 0.3, "Vzz_axis": "along b"}, "Sn4": {"isomer_shift_mm_per_s": 2.03, "quadrupole_splitting_mm_per_s": -2.1, "Vzz_1e21_V_per_m2": 22.5, "asymmetry": 0.89, "Vzz_axis": "along b"}}, "mean_isomer_shift_mm_per_s": 2.04}, "ground_state": {"method": "r²SCAN", "program": "dft", "energy_above_hull_meV_per_atom": 7, "magnetic_order": "none"}, "notes_on_the_results": {"notes": ["By Löwdin's projections, Sn1's valence shell holds 1.42 s and 2.73 p electrons, of which the p orbital along the axis of Vzz holds 1.09 electrons, and the two across it 0.82 each on average; Sn3's valence shell holds 1.44 s and 2.75 p electrons, of which the p orbital along the axis of Vzz holds 1.08 electrons, and the two across it 0.84 each on average; Sn4's valence shell holds 1.42 s and 2.74 p electrons, of which the p orbital along the axis of Vzz holds 0.76 electrons, and the two across it 0.99 each on average. These counts move charge from anions to cations, so they compare only between sites with like neighbours, and to about 0.03 electron. In our tests such counts followed large changes of a gradient, but not always those of about 10%. In a few test crystals an s electron was worth about +3.6 mm/s of shift, and a p electron −0.4.", "The remaining notes are on the crystal's structure and ground state.", "The crystal lies 7 meV per atom above another structure of this formula, one built by analogy in space group Pnma."]}, "run_times": {"this_property": ["r²SCAN single point with electric field gradients, 2 runs (7 atoms): 21 s (1,008 k-points) and 33 s (1,944 k-points) on 16 vCPUs (AMD EPYC).", "r²SCAN single point (7 atoms, 448 k-points): 51 s on 4 vCPUs (AMD EPYC).", "Together these used 18 vCPU-minutes."]}}